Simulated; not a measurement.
{"formula": "DyAlO3", "space_group": "Pnma", "property": "orbital make-up of the electronic states", "method": {"name": "r²SCAN, with Löwdin's projections of the states", "program": "our DFT code", "known_error": "In our tests on 61 crystals, our DFT code and VASP agreed within 0.05 eV on a centre and 1 point on a share nine times in ten, but another choice of orbitals often changes a share by 10 to 60% of itself, and typically moves a centre by 0.1 eV, or by 0.3 for an early metal's d and 0.7 for a metal's p."}, "notes": ["Our DFT code projects the states on free atoms' orbitals, made orthogonal by Löwdin's method, and our own script averages over energy, so counts and shares are approximate.", "A shell's centre is the mean energy of the middle 80% of its filled states, over all its element's atoms, and its marks are the means around their 10% and 90% points. Its count includes its share of the bonds, so a formally empty shell has one too.", "What a shell has below the lowest energy that is counted, as in the 2s bands of N, O and F, is left out, so its count can be short.", "Energies are from the valence-band top, and states are counted down to −12 eV. A shell may have gaps between its marks, so its centre is a mean and needn't be a level. Weight in a distant band can pull a mark far out, and the centre too.", "The shares of the highest filled and the lowest empty state are means over any states that are degenerate with them. Those within 0.3 eV can differ, since a flatter band nearby can outweigh that state.", "The rest of the states lies in shells that aren't named, such as most elements' outer s, or in no orbital, as between the atoms. Most metals' empty p shells aren't projected on, so their neighbours' counts and shares take in part of that weight.", "The d shell of Dy is wide enough to take in part of the neighbours' states, so its weight in the filled states can be too high.", "The remaining notes are on the crystal's structure and ground state.", "Dy is calculated as trivalent, with its 4f electrons held in the core, so their moment and levels are left out. Its PAW file is pslibrary's, regenerated with an added f projector that was set by agreement with VASP.", "The gap in r²SCAN is usually too narrow, but the 4f levels that are left out, above all Pr's and Tb's, can really lie inside a wide gap, and make the real one narrower still."], "caution": "The crystal's structure or ground state is in some doubt; see the notes after the results.", "values": {"filled_shells": {"Dy 5d": {"electrons_per_atom": 1.2, "centre_eV": -2.63, "lower_mark_eV": -4.9, "upper_mark_eV": -0.8}, "Al 3p": {"electrons_per_atom": 0.7, "centre_eV": -3.71, "lower_mark_eV": -5.2, "upper_mark_eV": -1.8}, "O 2p": {"electrons_per_atom": 5.1, "centre_eV": -2.07, "lower_mark_eV": -4.7, "upper_mark_eV": -0.4}}, "shares_within_0.3_eV_of_the_valence_band_top_percent": {"O 2p": 95, "Dy 5d": 2, "the rest": 2}, "shares_within_0.3_eV_of_the_conduction_band_bottom_percent": {"Dy 5d": 83, "O 2p": 7, "Al 3p": 1, "the rest": 9}, "shares_of_the_highest_filled_state_percent": {"O 2p": 97, "Dy 5d": 1, "the rest": 2}, "shares_of_the_lowest_empty_state_percent": {"Dy 5d": 82, "O 2p": 9, "the rest": 8}}, "structure": {"cell": {"a": 5.319, "b": 7.371, "c": 5.171}, "sites": [["Dy", "4c", 0.0531, 0.25, 0.4874], ["Al", "4a", 0, 0, 0], ["O", "4c", 0.4786, 0.25, 0.5844], ["O", "8d", 0.207, 0.5446, 0.7069]], "relaxed_in": "r²SCAN", "starting_structure": "a calculated one from the Materials Project"}, "ground_state": {"method": "r²SCAN", "program": "our DFT code", "energy_above_hull_meV_per_atom": 0, "magnetic_order_without_4f_moments": "none"}, "notes_on_the_results": {"notes": ["The remaining notes are on the crystal's structure and ground state.", "Learned potentials relaxed some other structures of this formula and put them higher, and DFT didn't calculate them, so one may still be lower."]}, "run_times": {"this_property": ["Our DFT code, r²SCAN single point with density of states (20 atoms, 100 k-points, 968-point k-mesh for the density of states): 20 s on 16 vCPUs (AMD EPYC)."]}}